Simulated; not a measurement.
{"material": "amorphous Sb₄₈Ge₁₆Te₃₆", "nominal_atomic_percent": {"Ge": 16.0, "Sb": 48.0, "Te": 36.0}, "how_its_cells_were_made": "A learned potential (a NEP) cooled 6 melts of about 100 atoms (starting temperature 1200 K) at 0.7 to 6.3 K/ps, under 0.3 GPa, and another, PET-MAD, annealed them. VASP, in r²SCAN+rVV10 without spin, then relaxed each glass's atoms and volume at 0 K. The melts were cooled under a load, which was chosen to bring six trial glasses near their measured densities. So fast a quench leaves more disorder than a real glass has, and the composition may really crystallise or unmix.", "cell": "Number 6 of 6. One cell's values scatter about the glass's.", "atoms_in_the_cell": {"Ge": 16, "Sb": 48, "Te": 36}, "structure": {"method": "A learned potential's quench, last relaxed in r²SCAN+rVV10 by our DFT code.", "cubic_cell_side_angstrom": 14.904, "positions_angstrom": {"Ge": [[2.15, 8.3, 3.7], [1.94, 11.39, 5.31], [4.61, 12.41, 10.94], [1.35, 4.27, 8.1], [2.04, 6.62, 11.26], [9.94, 11.18, 2.18], [3.35, 10.77, 1.36], [6.72, 8.54, 1.9], [5.83, 9.39, 4.09], [10.77, 8.75, 9.81], [0.73, 1.65, 3.95], [3.6, 10.35, 3.77], [5.05, 11.7, 7.11], [4.79, 7.42, 7.57], [6.93, 1.2, 1.84], [4.26, 3.2, 11.08]], "Sb": [[1.25, 6.7, 14.87], [8.19, 13.18, 5.77], [14.81, 8.16, 9.25], [0.45, 12.59, 3.34], [10.49, 9.45, 7.23], [8.98, 6.51, 13.7], [3.04, 13.47, 6.71], [10.24, 2.73, 12.17], [12.37, 7.63, 5.99], [10.8, 6.11, 10.24], [12.47, 1.57, 13.56], [14.6, 5.23, 11.53], [8.06, 6.18, 1.66], [11.62, 1.8, 5.19], [7.24, 10.48, 6.07], [13.03, 9.93, 10.67], [6.53, 0.97, 7.79], [5.9, 6.71, 11.12], [8.66, 5.08, 8.47], [2.44, 14.03, 10.96], [2.82, 2.56, 6.5], [3.21, 6.38, 2.09], [8.07, 2.33, 14.51], [7.58, 4.31, 4.53], [11.18, 7.12, 1.67], [2.86, 2.8, 14.81], [13.75, 3.49, 7.01], [12.91, 14.6, 9.45], [14.59, 9.45, 6.64], [0.66, 10.87, 1.01], [6.04, 11.71, 13.08], [10.21, 13.6, 9.38], [6.24, 4.5, 0.15], [8.75, 1.74, 3.86], [14.6, 9.22, 3.17], [10.74, 8.84, 14.21], [12.93, 14.34, 2.02], [10.37, 12.19, 11.91], [9.11, 13.57, 3.09], [2.31, 14.68, 2.72], [8.7, 0.87, 10.55], [12.51, 2.55, 9.53], [12.93, 6.11, 8.34], [4.09, 12.99, 14.77], [4.36, 9.74, 10.67], [10.66, 0.23, 0.48], [3.63, 5.62, 9.33], [10.17, 2.89, 1.56]], "Te": [[1.63, 4.08, 4.23], [4.04, 1.17, 9.06], [1.1, 2.93, 10.44], [13.45, 14.23, 12.19], [5.39, 6.96, 5.02], [0.97, 0.7, 0.44], [8.81, 9.89, 11.2], [10.46, 9.24, 3.77], [6.49, 12.67, 9.13], [12.06, 11.72, 0.74], [1.96, 9.21, 12.0], [14.01, 6.71, 2.09], [13.25, 2.41, 2.95], [0.39, 0.86, 6.48], [8.14, 13.63, 13.03], [4.51, 8.51, 0.39], [11.32, 5.07, 14.24], [5.97, 3.69, 6.83], [4.48, 1.24, 13.08], [7.17, 7.76, 8.72], [4.88, 2.89, 2.21], [11.85, 13.82, 4.63], [3.41, 9.68, 7.96], [6.34, 13.57, 1.98], [13.22, 8.07, 12.92], [1.34, 12.46, 8.84], [3.59, 5.55, 13.13], [1.78, 12.29, 13.11], [6.97, 4.07, 11.17], [9.95, 2.3, 8.29], [1.56, 7.19, 6.02], [5.8, 14.65, 5.29], [9.88, 5.41, 5.8], [0.03, 4.21, 14.2], [8.07, 10.32, 0.5], [12.4, 11.43, 7.71]]}}, "density": {"method": "The volume that VASP's r²SCAN+rVV10 gave after the learned potential's quench.", "known_error": "It was about 4% under the measured density in 32 chalcogenide glasses and films.", "g_per_cm3": 5.82}, "thermal_conductivity": {"method": "Calculated by the harmonic theory of Allen and Feldman, in r²SCAN+rVV10 without spin, by our plane-wave PAW DFT code. That relaxed the cell's atoms again at its volume, to 0.003 eV/Å, and found its force constants by perturbation theory, at 300 eV and Γ. They were interpolated to 4×4×4 wavevectors. The long-ranged forces of the Born charges are left out in this cell, where the filled and empty levels at that k-point, which may be a defect's, lie within 0.5 eV, and the levels there are smeared by 0.05 eV. A mode's diffusivity sums its couplings to the others by the heat flux, and we gave that sum's delta function a Gaussian's standard deviation of 0.29 meV, which is four spacings of the lower half of the modes. The modes have Bose–Einstein statistics, and the structure is frozen at every temperature. Anharmonicity, the long free paths of sound waves, any electrons' heat and a film's interfaces are left out.", "known_error": "It usually reads low, and it failed its check on changes. For about 35 chalcogenide glasses and films at room temperature, it gave a median of about 0.75 of the measured value, and 0.6 to 1.15 for eight in ten. Most bulk selenides read about 0.7, as did Ge₂Sb₂Te₅, the best-measured film, while one laboratory's films and two Te-rich glasses mostly read high. It followed the changes among bulk Ge–Ga–Se glasses, but among like tellurides it did worse than assuming none. Other temperatures are unchecked, and many such glasses soften or crystallise below 600 K.", "at_300_k_w_per_m_k": 0.148, "along_x_y_and_z_at_300_k_w_per_m_k": [0.146, 0.147, 0.151], "by_temperature_w_per_m_k": {"100 K": 0.139, "150 K": 0.144, "200 K": 0.146, "250 K": 0.147, "300 K": 0.148, "400 K": 0.148, "500 K": 0.149, "600 K": 0.149}}, "notes_on_the_results": {"remarks": ["3 of the 6 melts showed Bragg peaks at first, and ended amorphous only when cooled again, faster."]}, "run_times": ["r²SCAN+rVV10 relaxation, perturbation theory and Allen–Feldman sums in our DFT code (100 atoms): 3,176 s on 16 vCPUs (AMD EPYC)."]}